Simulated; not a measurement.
{"formula": "Cs2LaInBr6", "space_group": "P2_1/c", "property": "band gap", "method": {"name": "HSE06, without phonons or spin–orbit coupling, but for the values that name the coupling", "program": "dft", "known_error": "In our tests on 31 oxides and halides of Zn, Cd, Ga, In, Ge, Sn or Sb, HSE06's gap was nearly always narrower than the measured one, by 0.55 eV on average."}, "notes": ["The change that spin–orbit coupling makes to the gap is from HSE06 made self-consistent with it.", "Coordinates of k are in the reciprocal axes of the conventional cell."], "structure": {"cell": {"a": 7.75, "b": 8.824, "c": 13.986, "beta": 121.93}, "sites": [["Cs", "4e", 0.2878, 0.0871, 0.746], ["La", "2a", 0, 0, 0], ["In", "2d", 0.5, 0, 0.5], ["Br", "4e", 0.1516, 0.0196, 0.2409], ["Br", "4e", 0.2092, 0.7072, 0.0434], ["Br", "4e", 0.3584, 0.1714, 0.0407]], "relaxed_in": "r²SCAN+rVV10", "starting_structure": "a calculated one from the Alexandria database"}, "values": {"band_gap_eV": 3.7, "gap_type": "indirect", "valence_top_at": "zone-boundary point k = (0, 0.5, 0.5)", "conduction_bottom_at": "zone-boundary point k = (0.5, 0, 0)", "least_direct_gap_eV": 3.74, "least_direct_gap_at": "zone-boundary point k = (0.5, 0, 0)", "band_gap_with_spin_orbit_eV": 3.64, "least_direct_gap_with_spin_orbit_eV": 3.69}, "ground_state": {"method": "r²SCAN+rVV10", "program": "dft", "energy_above_hull_meV_per_atom": 47, "band_gap_eV": 3.16, "magnetic_order": "none"}, "run_times": {"this_property": ["HSE06 single point with band energies, 2 runs (20 atoms): 28 s (6 k-points, bands at 6 k-points) and 39 s (8 k-points, bands at 4 k-points) on 32 vCPUs (Intel Xeon).", "r²SCAN+SOC single point with band energies (20 atoms, 8 k-points, with a search for the band edges over many further k-points): 39 s on 16 vCPUs (Intel Xeon).", "HSE06+SOC single point with band energies (20 atoms, 6 k-points, bands at 1 k-point): 96 s on 32 vCPUs (Intel Xeon).", "r²SCAN single point (20 atoms, 12 k-points): 8 s on 4 vCPUs (AMD EPYC).", "r²SCAN single point (20 atoms, 60 k-points): 15 s on 16 vCPUs (Intel Xeon).", "r²SCAN single point with band energies, 2 runs (20 atoms, 12 k-points): 15 s (bands at 43 k-points) and 36 s (bands at 56 k-points) on 16 vCPUs.", "Together these used 1.9 vCPU-hours."]}}